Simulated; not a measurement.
{"formula": "MgHg3Se4", "space_group": "P-43m", "property": "point defect", "of": {"defect": "Mg on Hg's site"}, "method": {"name": "HSE06 supercell at one k-point, with the atoms held where r²SCAN+rVV10 left them after a search in PBEsol, and corrected for its size", "program": "VASP 6.6.1, with our DFT code for the band gap and the permittivities, and pydefect 0.10.1 for the correction"}, "notes": ["Charges from +2 to −2 were calculated, in a supercell of 48 atoms whose images lie 10.5 Å apart. There, at one mean-value k-point, away from Γ, VASP relaxed 17 defect structures with PBEsol, and then, with r²SCAN+rVV10, the best at each charge that the defect held. A relaxation stops, often at its first step in the second functional, once it is predicted to gain under 4 meV more in the first or 8 meV in the second, and that gain is counted. One that runs out of steps may have up to 50 meV left. The size correction (after Kumagai and Oba) uses a static permittivity of 18.2, from our DFT code's perturbation theory with r²SCAN. That functional gives this crystal a direct gap of only 0.33 eV, so the permittivity is a rough one, from a coarse k-mesh that avoids the points of high symmetry.", "An electron that might trap itself beside it wasn't sought. Only the nearest neighbours are listed, so longer bonds may be left out.", "The remaining notes are on the crystal's structure and ground state.", "The ground state's two gaps alone don't show whether spin–orbit coupling has inverted the bands."], "caution": "Some of these results are doubtful; see the notes after them.", "values": {"host_band_gap_eV": 0.77, "stable_charges": [0], "transition_levels": []}, "structure": {"cell": {"a": 6.089}, "sites": [["Mg", "1a", 0, 0, 0], ["Hg", "3c", 0, 0.5, 0.5], ["Se", "4e", 0.2437, 0.2437, 0.2437]], "relaxed_in": "r²SCAN+rVV10", "starting_structure": "a calculated one, made by putting other elements into a structure from the Materials Project or the Crystallography Open Database and relaxing it with the learned potential PET-OMat"}, "ground_state": {"method": "r²SCAN+rVV10", "program": "our DFT code", "energy_above_hull_meV_per_atom": 37, "magnetic_order": "none"}, "notes_on_the_results": {"notes": ["VASP then ran HSE06 on one of the defect's structures and on the perfect cell, with the atoms held. Those are the states that were stable in r²SCAN or might become so, and the hybrid hasn't tested any other charge. The valence-band top is the perfect cell's highest level, moved by r²SCAN's step from its k-point to the true top, and the gap of 0.8 eV is HSE06's by our DFT code. These values leave out spin–orbit coupling, which narrows the ground state's gap by 0.10 eV.", "The defect is neutral at every Fermi level, with no level found in the gap. No positive state was found to be stable in the gap. No negative state was found to be stable in the gap.", "Counting from the valence-band top, the study from r²SCAN+rVV10's energies, in the same gap, has no level in the gap.", "At a charge of 0, it has 4 Se at 2.56 Å, where Hg had 4 Se at 2.66 Å.", "Another form of this crystal is 1 meV per atom lower, so this one may be unstable to a distortion that this supercell can't hold.", "The remaining notes are on the crystal's structure and ground state.", "In r²SCAN+rVV10, a gap as narrow as this crystal's is often half the real one, or less."], "on_the_method": {"known_error": "This sort of defect wasn't checked systematically, but donors' levels deeper than 0.1 eV were 0.3 eV from measured ones on average, and anion vacancies' 0.5 eV."}}, "run_times": {"this_property": ["Our DFT code, r²SCAN single point, 2 runs (8 atoms): 5 s (54 k-points) and 7 s (256 k-points) on 4 vCPUs (AMD EPYC).", "Our DFT code, r²SCAN single point with band energies, 3 runs (8 atoms, 5×5×5 k-mesh): from 6 s (bands at 2 k-points) to 10 s (bands at 36 k-points) on 4 vCPUs (AMD EPYC), summing to 25 s.", "Our DFT code, HSE06 single point with band energies (8 atoms, 5×5×5 k-mesh, bands at 1 k-point): 47 s on 16 vCPUs (AMD EPYC).", "Our DFT code, r²SCAN single point with band energies (8 atoms, 5×5×5 k-mesh, bands at 4 k-points): 7 s on 4 vCPUs (AMD EPYC).", "Our DFT code, r²SCAN DFPT permittivity and Born charges with their ground state (8 atoms, 32 k-points): 3.6 min on 4 vCPUs (AMD EPYC).", "Our DFT code, r²SCAN DFPT Γ-point phonons with their ground state (8 atoms, 32 k-points): 11 min on 4 vCPUs (AMD EPYC).", "pydefect, finite-size charge corrections, 15 runs: 2 to 4 s each on 4 vCPUs (AMD EPYC), summing to 40 s.", "Its runs, timed or not, include those on the perfect crystal, and the semilocal search for the defect's structures."]}}